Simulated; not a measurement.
{"formula": "C14H14O3P2S", "space_group": "P-1", "property": "relaxed structure and formation energy", "method": {"name": "r²SCAN+rVV10", "program": "dft", "known_error": "On molecular and organic crystals with hydrogen in our tests, none with a Hubbard U, it put 14 formation energies 0.1 eV per atom below their measured enthalpies, and made volumes 5% too small, on average. Its competing phases and elements may have used any of our builds. Put on one zero, their energies agreed within 0.13 meV per atom in nine of ten, but about one magnetic run in fifty ended in another state."}, "notes": ["The hull is built from a list of measured and predicted phases of these elements, in the same method. Most of those were relaxed by a learned potential and then loosely by DFT, which in a few left the potential's cell as it was.", "The formation energy leaves out zero-point energy, which matters with so much hydrogen.", "The cohesive energy is relative to free atoms, and not to free molecules.", "An organic compound can lie far above the hull and still keep, since its bonds change only over high barriers.", "The groups are judged by their atoms' distances, and leave out bonds to metals.", "A label such as C1 counts that element's sites, in the structure's order.", "Our list of phases has no other structure of this formula, so none was compared.", "In a crystal of molecules, the gap in r²SCAN+rVV10 was typically 35 to 45% narrower than by G₀W₀ in our tests."], "caution": "Some of these results are doubtful; see the notes after them.", "values": {"formation_energy_eV_per_atom": -0.28, "energy_above_hull_meV_per_atom": 138, "cohesive_energy_eV_per_atom": 4.97, "band_gap_eV": 3.44, "gap_is_direct": false, "least_direct_gap_eV": 3.47, "density_g_per_cm3": 1.55, "volume_Å3_per_atom": 10.21, "magnetic_order": "none", "covalent_groups_of_non_metals_per_formula_unit": {"C14H14O3P2S": 1}, "dimensions_of_bonding": 0, "is_polar": false, "nearest_neighbours_Å": {"C–H": 1.08, "C–C": 1.39, "P–O": 1.48, "C–S": 1.81}, "neighbours": {"C1, C2, C3, C5, C8, C9, C10, C12, C13 and C14": "1 H at 1.08 to 1.09 Å and 2 C at 1.39 to 1.40 Å (C–C–C 120°)", "C4 and C6": "2 H at 1.09 Å (109° apart), 1 P at 1.80 to 1.81 Å and 1 S at 1.81 Å (P–C–S 109 to 115°)", "C7 and C11": "2 C at 1.40 Å (120° apart) and 1 P at 1.78 to 1.79 Å", "H1, H2, H3, H4, H5, H6, H7, H8, H9, H10, H11, H12, H13 and H14": "1 C at 1.08 to 1.09 Å", "P1 and P2": "2 O at 1.48 to 1.63 Å and 2 C at 1.78 to 1.81 Å", "O1 and O3": "1 P at 1.48 Å", "O2": "2 P at 1.61 and 1.63 Å (136° apart)", "S": "2 C at 1.81 Å (98° apart)"}, "lowest_mixture_of_other_formulas": [{"formula": "C", "share_of_atoms": 0.3}, {"formula": "C4H12P2O3", "space_group": "C2/c", "share_of_atoms": 0.265, "formation_energy_eV_per_atom": -0.635, "structure_is_from": "OQMD"}, {"formula": "CH4", "space_group": "I-43m", "share_of_atoms": 0.221, "formation_energy_eV_per_atom": -0.258, "structure_is_from": "the Materials Project"}, {"formula": "CH5PO3", "space_group": "P2_1/c", "share_of_atoms": 0.168, "formation_energy_eV_per_atom": -1.091, "structure_is_from": "the Materials Project"}, {"formula": "P4S7", "space_group": "P2_1/c", "share_of_atoms": 0.046, "formation_energy_eV_per_atom": -0.223, "structure_is_from": "the Materials Project"}], "energy_above_that_mixture_meV_per_atom": 138}, "structure": {"cell": {"a": 8.971, "b": 9.307, "c": 10.901, "alpha": 113.89, "beta": 93.66, "gamma": 118.33}, "sites": [["C", "2i", -0.0379, 0.2864, 0.2233], ["C", "2i", 0.0963, 0.8876, 0.8919], ["C", "2i", 0.1093, 0.6127, 0.785], ["C", "2i", 0.1603, 0.1203, 0.6839], ["C", "2i", 0.225, 0.9612, 1.0162], ["C", "2i", 0.1792, 0.3651, 0.9421], ["C", "2i", 0.2379, 0.6859, 0.9103], ["C", "2i", 0.2953, 0.8603, 1.0262], ["C", "2i", 0.2997, 0.7678, 0.5387], ["C", "2i", 0.3125, 0.7661, 0.4116], ["C", "2i", 0.4442, 0.2767, 0.57], ["C", "2i", 0.4547, 0.2713, 0.441], ["C", "2i", 0.4159, 0.7493, 0.6122], ["C", "2i", 0.4393, 0.7426, 0.3563], ["H", "2i", -0.042, 0.0333, 0.1165], ["H", "2i", 0.0698, 0.4811, 0.6934], ["H", "2i", 0.0608, 0.3417, 0.3206], ["H", "2i", 0.0755, -0.0193, 0.5903], ["H", "2i", 0.1081, 0.406, 0.0125], ["H", "2i", 0.2716, 0.0979, 0.105], ["H", "2i", 0.1978, 0.7823, 0.5799], ["H", "2i", 0.2231, 0.7832, 0.3558], ["H", "2i", 0.2553, 0.1205, 0.7521], ["H", "2i", 0.2552, 0.3264, -0.0109], ["H", "2i", 0.3625, 0.2853, 0.3849], ["H", "2i", 0.3968, 0.9166, 0.1219], ["H", "2i", 0.4042, 0.7489, 0.7103], ["H", "2i", 0.4491, 0.7398, 0.2568], ["P", "2i", 0.2722, 0.2954, 0.6327], ["P", "2i", 0.3396, 0.5685, 0.9313], ["O", "2i", 0.1514, 0.2964, 0.5346], ["O", "2i", 0.3803, 0.4881, 0.785], ["O", "2i", 0.5054, 0.6965, 0.0534], ["S", "2i", 0.0123, 0.1647, 0.7755]], "relaxed_in": "r²SCAN+rVV10", "before_relaxation": {"source": "a measured one from the Crystallography Open Database", "space_group": "P-1", "cell": {"a": 9.142, "b": 9.687, "c": 10.449, "alpha": 113.07, "beta": 94.14, "gamma": 115.15}, "sites": [["C", "2i", 0.0082, 0.3495, 0.2703], ["C", "2i", 0.0426, 0.8182, 0.8288], ["C", "2i", 0.0763, 0.5684, 0.7529], ["C", "2i", 0.1721, 0.134, 0.7027], ["C", "2i", 0.1771, 0.9062, 0.9508], ["C", "2i", 0.2018, 0.3927, 0.9586], ["C", "2i", 0.2113, 0.6554, 0.8772], ["C", "2i", 0.2621, 0.8253, 0.9768], ["C", "2i", 0.3224, 0.7976, 0.5523], ["C", "2i", 0.3299, 0.7859, 0.4177], ["C", "2i", 0.4258, 0.2488, 0.557], ["C", "2i", 0.4323, 0.2343, 0.4195], ["C", "2i", 0.4392, 0.7879, 0.6333], ["C", "2i", 0.4553, 0.7618, 0.3621], ["H", "2i", 0.0157, 0.1263, 0.1873], ["H", "2i", 0.0422, 0.4532, 0.6841], ["H", "2i", 0.1009, 0.409, 0.3543], ["H", "2i", 0.1051, 0.0126, 0.6258], ["H", "2i", 0.148, 0.4376, 0.0309], ["H", "2i", 0.2122, 0.0225, 0.0175], ["H", "2i", 0.2355, 0.8127, 0.5896], ["H", "2i", 0.2494, 0.7943, 0.3629], ["H", "2i", 0.2644, 0.1441, 0.7678], ["H", "2i", 0.2769, 0.3654, 0.0047], ["H", "2i", 0.3506, 0.2395, 0.3629], ["H", "2i", 0.3539, 0.8854, 0.0617], ["H", "2i", 0.4325, 0.7963, 0.7262], ["H", "2i", 0.46, 0.7525, 0.2687], ["P", "2i", 0.2586, 0.2732, 0.6224], ["P", "2i", 0.329, 0.5606, 0.9144], ["O", "2i", 0.1315, 0.2559, 0.5136], ["O", "2i", 0.3575, 0.4627, 0.7624], ["O", "2i", 0.4914, 0.6906, 0.0262], ["S", "2i", 0.0388, 0.1951, 0.8051]]}}, "measured": ["Measured at 178 K: a = 9.142 Å, b = 9.687 Å, c = 10.449 Å, α = 113.07°, β = 94.14° and γ = 115.15° (Jones and Weinkauf, Acta Crystallographica C, 1997; COD 2006108). The relaxed volume is 5.9% smaller. In the measured cell, the relaxed fractional coordinates put the farthest atom 0.86 Å from its measured place."], "notes_on_the_results": {"notes": ["DFT reaches this structure both by itself and after a learned potential has taken the relaxation's first steps. No distortion of lower symmetry was looked for, except any that an order of spins or orbitals brings, so the crystal may be unstable against one.", "The crystal's relaxation moved far from the starting structure.", "Its volume ends 6% smaller than in the measured structure from which it began. The calculation leaves out thermal and zero-point expansion.", "The strongest bonds, judged by their lengths, form separate C₁₄H₁₄P₂O₃S groups, and the shortest contact between those is H–O at 2.11 Å. Between atoms other than H it is C–O at 3.14 Å.", "The formation energy is relative to graphite, H₂ molecules, black P (measured enthalpies usually start from red P or else from white P, which lies higher), O₂ molecules and orthorhombic S₈.", "No moments survive from a start with parallel spins.", "The band gap is indirect, from a point near k = (0.15, 0.22, 0.17) to the zone-boundary point k = (0.5, 0, 0). At their nearest, the two edges' k-points lie 0.27 Å⁻¹ apart. The least direct gap lies at a point near k = (0.34, 0.21, −0.15). Here k is in the reciprocal axes of the conventional cell."]}, "run_times": {"relaxation_and_ground_state": ["The learned potential PET-MAD, first guess at the structure, which DFT may not use (68 atoms): 75 s on 4 vCPUs (AMD EPYC).", "r²SCAN+rVV10 single point, 2 runs (68 atoms, 12 k-points, spin-polarised): 27 to 31 s each on 16 vCPUs (Intel Xeon).", "r²SCAN+rVV10 relaxation, 6 runs (68 atoms): from 8 s (18 k-points, 2 steps) to 74 s (12 k-points, 20 steps) on 16 vCPUs, summing to 3.9 min.", "r²SCAN+rVV10 single point with band energies, 3 runs (68 atoms, 18 k-points): from 22 s (bands at 38 k-points) to 44 s (bands at 69 k-points) on 16 vCPUs (Intel Xeon), summing to 93 s.", "Together these used 1.8 vCPU-hours."]}}